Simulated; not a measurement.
{"formula": "SrO3", "space_group": "Aea2", "property": "quasiparticle band gap", "method": {"name": "G₀W₀ from r²SCAN, without phonons or spin–orbit coupling, but for the values that name the coupling", "program": "dft", "known_error": "In our tests on 25 oxides such as SnO₂, CaO and LaAlO₃, G₀W₀ from r²SCAN missed 12 measured band gaps by 0.4 eV on average, either way, and lay 0.3 above 13 edges of absorption."}, "notes": ["For the gap with spin–orbit coupling, each band edge is moved as the coupling moves it in r²SCAN.", "Excitons absorb light below this gap: by some tens of meV in a covalent semiconductor, by up to several tenths of an eV in an oxide, and by 1 to 4 eV where molecular ions or separate groups, such as NO₂⁻ or VO₄³⁻, hold them.", "The DFT code gives the quasiparticle levels, and our own scripts extrapolate them in plane waves and k-points and interpolate them onto a denser mesh of k-points.", "Coordinates of k are in the reciprocal axes of the conventional cell."], "caution": "Some of these results are doubtful; see the notes after them.", "structure": {"cell": {"a": 5.862, "b": 6.533, "c": 5.952}, "sites": [["Sr", "4a", 0, 0, 0], ["O", "4a", 0, 0, 0.4729], ["O", "8b", 0.1199, 0.1432, 0.6168]], "relaxed_in": "r²SCAN", "starting_structure": "a calculated one, made by putting other elements into a structure from the Materials Project or the Crystallography Open Database and relaxing it with the learned potential PET-OMat"}, "values": {"band_gap_eV": 5.84, "gap_type": "direct", "valence_top_at": "zone-boundary point k = (0, 1, 0)", "conduction_bottom_at": "zone-boundary point k = (0, 1, 0)", "least_direct_gap_eV": 5.84, "numerical_error_eV": 0.07, "quasiparticle_weight_at_valence_top": 0.78, "quasiparticle_weight_at_conduction_bottom": 0.82, "gap_between_the_same_states_in_r²SCAN_eV": 2.88, "gap_between_the_same_states_with_bare_exchange_eV": 14.3, "band_gap_with_spin_orbit_eV": 5.84, "least_direct_gap_with_spin_orbit_eV": 5.84}, "ground_state": {"method": "r²SCAN", "program": "dft", "energy_above_hull_meV_per_atom": 71, "band_gap_eV": 2.88, "magnetic_order": "none"}, "notes_on_the_results": {"notes": ["On 64 k-points, with the screening and the empty bands cut off at 100 eV, G₀W₀'s gap is an unconverged 5.44 eV. Extrapolating the mesh, from 32 and 64 points, changes that by 0.00 eV. Extrapolating the basis, by runs with harder PAW files and cutoffs of up to 400 eV on a coarser mesh, and by a remainder that is fitted to higher cutoffs in small cells, changes it by +0.41 eV. The numerical error is about ±0.07 eV, mostly from the basis.", "G₀W₀ more than doubles r²SCAN's gap, so it depends more than usual on that start. In our tests on 14 such crystals, a start from HSE06 gave 0.1 to 1.3 eV more, with a median of 0.45.", "Spin–orbit coupling changes r²SCAN's gap by under 0.02 eV."]}, "run_times": {"this_property": ["G₀W₀@r²SCAN quasiparticle energies with their ground state, 5 runs (8 atoms): from 6 s (4 k-points, 287 bands, 100 eV screening cutoff) to 40 s (64 k-points, 287 bands, 100 eV screening cutoff) on 4 vCPUs (AMD EPYC), summing to 1.7 min.", "G₀W₀@r²SCAN quasiparticle energies with their ground state (8 atoms, 4 k-points, 2,099 bands, 400 eV screening cutoff): 23 s on 16 vCPUs (AMD EPYC).", "r²SCAN single point with band energies (8 atoms, 96 k-points, bands at 16 k-points): 9 s on 4 vCPUs (Intel Xeon Platinum 8259CL).", "r²SCAN+SOC single point with band energies (8 atoms, 96 k-points, with a search for the band edges over many further k-points): 40 s on 4 vCPUs (Intel Xeon Platinum 8259CL).", "Together these used 16 vCPU-minutes."]}}